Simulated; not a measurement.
{"formula": "MnInCr4Se8", "space_group": "F-43m", "property": "plasma frequency and Fermi velocity", "method": {"name": "r²SCAN", "program": "The DFT code and BoltzTraP2 26.3.1", "known_error": "In our tests on 28 metals, its plasma frequencies missed the measured ones by 13% in the median and were mostly too high, most of all in the magnets Fe and FeSn, at 1.7 and 2.6 times the measured."}, "notes": ["BoltzTraP2 interpolated the bands from 35 irreducible k-points. The sums over the Fermi surface are at 300 K, without spin–orbit coupling. The plasma frequency is Drude's, unscreened. All electrons are taken to have one mean free path λ, which isn't calculated. Correlations that make electrons heavier are left out.", "These are the figures of the magnetic order that is given, and can change much with that order.", "The remaining notes are on the crystal's structure and ground state.", "Without a U, r²SCAN can turn an insulating sulfide or selenide with moments into a metal, as r²SCAN did GaV₄S₈ in our tests, though most such metals had no gap in HSE06 either.", "r²SCAN can give a metal moments that are too large, or that the real one lacks, and can choose the wrong order."], "values": {"plasma_frequency_eV": 1.61, "rms_fermi_velocity_1e5_m_per_s": 2.28, "resistivity_times_mean_free_path_1e-16_ohm_m2": 50.0, "spin_polarisation_of_current_percent": 41}, "structure": {"cell": {"a": 10.8}, "sites": [["Mn", "4a", 0, 0, 0], ["In", "4c", 0.25, 0.25, 0.25], ["Cr", "16e", 0.6272, 0.6272, 0.6272], ["Se", "16e", 0.3896, 0.3896, 0.3896], ["Se", "16e", 0.8647, 0.8647, 0.8647]], "relaxed_in": "r²SCAN", "starting_structure": "a calculated one, made by putting other elements into a structure from the Materials Project or the Crystallography Open Database and relaxing it with the learned potential PET-OMat"}, "ground_state": {"method": "r²SCAN", "program": "dft", "energy_above_hull_meV_per_atom": 13, "magnetic_order": "ferromagnetic"}, "notes_on_the_results": {"notes": ["The mean plasma frequency is 1.35 eV for the majority spin and 0.87 eV for the minority spin, which add in squares. In these sums the two spins have 0.41 and 0.02 states per eV and atom, with root-mean-square velocities of 1.96 and 5.99 × 10⁵ m/s. With one relaxation time, the current's spin polarisation is 41%, in favour of the majority spin.", "The remaining notes are on the crystal's structure and ground state.", "The ground state's Fermi level lies about 0.7 eV above a gap of about 0.4 eV, with 1 electron between them for every 14 atoms."]}, "run_times": {"this_property": ["r²SCAN single point with band energies, 3 runs (14 atoms, 7×7×7 k-mesh, spin-polarised): from 21 s (bands at 16 k-points) to 1.9 min (bands at 320 k-points) on 16 vCPUs (AMD EPYC), summing to 2.9 min.", "BoltzTraP2, band interpolation and Boltzmann transport, 2 runs (14 atoms, 6 bands): 3 s (16 irreducible k-points) and 3 s (35 irreducible k-points) on 4 vCPUs (AMD EPYC).", "Together these used 47 vCPU-minutes."]}}